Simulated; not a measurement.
{"formula": "K3CrPu3S8", "space_group": "R-3m", "property": "Bader charges", "method": {"name": "r²SCAN+rVV10, with Bader's analysis of the density", "program": "our DFT code", "known_error": "In our tests on over 100 crystals, our DFT code's and VASP's mean charges of an element differed by 0.01 e in the median, and by about 0.3 e at most, in perchlorates, where our DFT code's match a calculation with all the electrons."}, "notes": ["Sites are numbered by element in the order of the structure's list, and are given only where an element's atoms differ by 0.05 e or more.", "A Bader charge is not an oxidation state: in a salt it's usually smaller, and in an alloy it also counts how the atoms share the space.", "Our own script averages the atoms' charges, and gives any maximum of the density on a bond between two like atoms of a non-metal or metalloid to those atoms.", "Electrons between the atoms, as in an electride, count as an atom's unless the density has a maximum there.", "The values leave out spin–orbit coupling.", "The remaining notes are on the crystal's structure and ground state.", "A partly filled 5f shell has several states in r²SCAN, and a calculation can end in one that is up to 0.1 eV per atom above the lowest, with another gap and another ranking of the magnetic orders.", "Without a U, r²SCAN+rVV10 can turn an insulating sulfide or selenide with moments into a metal, as r²SCAN did GaV₄S₈ in our tests, though most such metals had no gap in HSE06 either.", "r²SCAN+rVV10 can give a metal moments that are too large, or that the real one lacks, and can choose the wrong order."], "caution": "The crystal's structure or ground state is in some doubt; see the notes after the results.", "structure": {"cell": {"a": 7.923, "c": 22.052}, "sites": [["K", "9d", 0.5, 0, 0.5], ["Cr", "3a", 0, 0, 0], ["Pu", "9e", 0.5, 0, 0], ["S", "6c", 0, 0, 0.2637], ["S", "18h", 0.1526, 0.8474, 0.0621]], "relaxed_in": "r²SCAN+rVV10", "starting_structure": "a calculated one from the Alexandria database"}, "values": {"mean_charges_e": {"K": 0.81, "Cr": 1.43, "Pu": 1.87, "S": -1.19}, "charges_of_unlike_sites_e": {"S1": -1.26, "S2": -1.16}, "mean_basin_volumes_Å3": {"K": 21.4, "Cr": 10.5, "Pu": 20.0, "S": 31.5}}, "ground_state": {"method": "r²SCAN+rVV10", "program": "our DFT code", "energy_above_hull_meV_per_atom": 38, "magnetic_order": "ferromagnetic", "kind_of_order_is_decided_in_this_method": false}, "notes_on_the_results": {"notes": ["The basins leave out 3% of the cell, where the density is under 0.001 electrons per bohr³.", "The remaining notes are on the crystal's structure and ground state.", "The ground state's moments on plutonium are the spins alone, without the orbital moments that spin–orbit coupling brings. The real moments on plutonium, and their order, may be quite different, or they may vanish.", "The magnetic order is undecided, since the lowest states are too close to rank with confidence.", "The Cr ions lie on a symmetry axis and, by a rough count from the net moment, may have their d level partly filled, and no run started from a Jahn–Teller distortion that alternates from ion to ion. So r²SCAN+rVV10 could have missed a gap that needs such a distortion, or an order of the orbitals or charges.", "The ground state's Fermi level lies about 0.3 eV above a gap of about 0.3 eV, with 2 electrons between them for every 15 atoms, and less than 0.1 eV below a gap of about 0.4 eV, with 1 hole between them for every 15 atoms. r²SCAN puts the filled 5f levels of plutonium too high and the empty ones too low, which can close a gap, and then makes its magnetic order unreliable."]}, "run_times": {"this_property": ["Our DFT code, r²SCAN+rVV10 single point with Bader charges (15 atoms, 400 k-points, spin-polarised): 2.6 min on 16 vCPUs (Intel Xeon)."]}}